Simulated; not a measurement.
{"formula": "SrMg2Ag2Sn2", "space_group": "R-3m", "property": "optical response and colour of a metal", "method": {"name": "r²SCAN", "program": "dft", "known_error": "In our tests on 21 metals, its reflectance near 633 nm missed the measured one by 4 percentage points in the median, but by 19 to 28 in copper, TiN and AuAl₂, and in an earlier test by 38 in VN."}, "notes": ["The spectrum is that of independent particles, without local fields or spin–orbit coupling. The free electrons' damping isn't calculated, but taken as 0.1 eV. The transitions between bands are smeared by 0.1 eV, and their lifetimes, which would smooth peaks and dips, are left out.", "A reflectance is a flat surface's at normal incidence, and the colour is that of its mirror reflection in daylight. They and ε are means over polarisations. The film is free-standing and has that mean ε, and the sunlight is AM1.5G. The sphere is far smaller than the wavelength, and a value for a range is a mean over photon energy.", "r²SCAN puts the filled d bands of Ag too high, so any transitions from them begin too low, in a true metal by some tenths of an eV.", "The lowest plasmon is taken as the first energy at which ε₁ rises through zero with an ε₂ under 2, or under 5 if that zero is sharp. The strongest peak of energy loss can lie far higher. Over 8 eV ε₁ often grazes zero, so the plasmon can be many eV wide, and another zero could have counted. Its energy hasn't been tested against measurement."], "values": {"unscreened_plasma_energy_of_free_electrons_eV": 3.89, "least_unscreened_plasma_energy_over_polarisations_eV": 3.14, "polarisation_of_plasmon_and_onset": "across c", "lowest_plasmon_eV": 11.41, "interband_onset_eV": null, "reflectance_percent": {"450 nm": 52, "550 nm": 49, "633 nm": 49, "650 nm": 49}, "permittivity_at_633_nm": {"ε1": 10, "ε2": 20}, "interband_ε2": {"0.5 eV": 5.0, "0.75 eV": 2.8, "1 eV": 5.7, "1.25 eV": 8.2, "1.5 eV": 14, "2 eV": 20, "3 eV": 19, "5 eV": 4.2}, "colour_CIELAB": {"L*": 75, "a*": 2, "b*": -3, "C*": 4}, "sunlight_absorbed_by_an_opaque_piece_percent": 52, "daylight_through_a_10_nm_film_percent": 22, "width_of_hyperbolic_range_eV": 0.0, "absorption_of_a_small_sphere_in_water_um2_per_um3": {"400 to 700 nm": 10, "700 to 1350 nm": 4.6}, "mean_interband_ε2_from_800_to_2500_nm": 6.6}, "structure": {"cell": {"a": 4.727, "c": 26.407}, "sites": [["Sr", "3a", 0, 0, 0], ["Mg", "6c", 0, 0, 0.1379], ["Ag", "6c", 0, 0, 0.4398], ["Sn", "6c", 0, 0, 0.2525]], "relaxed_in": "r²SCAN", "starting_structure": "a calculated one from the Alexandria database"}, "ground_state": {"method": "r²SCAN", "program": "dft", "energy_above_hull_meV_per_atom": 8, "magnetic_order": "none"}, "notes_on_the_results": {"notes": ["The free electrons' plasma energy is 3.89 eV (4.2 across c and 3.1 along c). The plasmon is given for light polarised across c, where the crystal conducts best. That polarisation's ε₁ first rises through zero at 0.91 eV, but with an ε₂ of 7.4 that is too damped to count as a plasmon. The lowest zero that is sharp, or has little loss, is the plasmon at 11.41 eV.", "Up to 8 eV, the mean ε₂ of the transitions between bands has a local peak of 21 at 2.7 eV. For light polarised across c, the ε₂ of the transitions between bands is already over 1 at 0.3 eV, the lowest energy that is looked at, so no onset is given. A clear window, in which it stays under 1 just above the plasmon, is looked for only where the plasmon lies under 5 eV.", "Between 0.5 and 5 eV, a small sphere of it in water absorbs with its most prominent peak at 0.86 eV, where its cross-section for each volume is 11 μm² per μm³ and ε is −3.6 + 6.6i for the polarisation that absorbs most. By 5 eV that cross-section has risen further, to 96. The sphere's plasmon needs ε₁ near −3.5 and a small ε₂.", "From 2.74 eV to 3.52 eV, ε₁ is negative for one polarisation and positive for another, and that is the widest of several such stretches. But to count as hyperbolic it has to be larger in size than ε₂ in both, and no such range is 0.05 eV wide. Within that stretch it comes nearest at 3.15 eV, where ε is −7.9 + 18i across c and 8.9 + 20i along c."]}, "run_times": {"this_property": ["r²SCAN single point with independent-particle optics (7 atoms, 392 k-points, 102 bands, k·p interpolation between the k-points): 62 s on 4 vCPUs (AMD EPYC)."]}}